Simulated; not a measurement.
{"formula": "CaZn2", "space_group": "Imma", "property": "the elastic constants, and the bulk, shear and Young's moduli", "method": {"name": "small strains, starting from the crystal as relaxed in r²SCAN+D3", "program": "our DFT code", "run_in": "r²SCAN+D3", "as_run": ["Our DFT code strained the relaxed crystal, in r²SCAN+D3."], "in_general": "The cell is strained slightly along each independent direction, its atoms are relaxed, and the elastic constants are read from the stresses, in the ground state's own method and magnetic order. The moduli are Hill's means for a dense polycrystal at 0 K. They say how a perfect crystal gives at first, and nothing of when it yields or breaks. Our DFT code, VASP or ABINIT gives the forces and stresses, and our own scripts fit the constants to them. Outside our DFT code they also relax the atoms, and they correct VASP's stress for its cutoff."}, "notes": ["Our DFT code strained the relaxed crystal, in r²SCAN+D3."], "structure": {"cell": {"a": 4.505, "b": 7.263, "c": 7.363}, "sites": [["Ca", "4e", 0, 0.25, 0.0533], ["Zn", "8h", 0, 0.0642, 0.6634]], "relaxed_in": "r²SCAN+D3", "starting_structure": "a calculated one from the Materials Project"}, "values": {"bulk_modulus_in_GPa": 54, "shear_modulus_in_GPa": 29, "Young's_modulus_in_GPa": 73}, "notes_on_the_results": {"notes": ["Elastic constants in GPa (atoms relaxed under strains of about 2%, x along a and y in the plane of a and b): C₁₁ = 125, C₁₂ = 15.0, C₁₃ = 38.2, C₂₂ = 102, C₂₃ = 37.1, C₃₃ = 78.0, C₄₄ = 25.1, C₅₅ = 36.2, C₆₆ = 19.3.", "A polycrystal, by Hill's mean: bulk modulus 53.7 GPa, shear modulus 28.7 GPa, Young's modulus 73.1 GPa, Poisson's ratio 0.27."]}, "run_times": {"this_calculation": ["Our DFT code, r²SCAN+D3 relaxation in a fixed cell for the elastic constants, 6 runs (6 atoms, 15×15×15 k-mesh): from 94 s to 2.4 min (both of those: 4 steps) on 16 vCPUs, summing to 13 min."]}}